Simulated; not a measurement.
{"material": "amorphous Co₅₇Fe₂₈B₁₅", "nominal_atomic_percent": {"B": 15.0, "Co": 57.0, "Fe": 28.0}, "how_its_cells_were_made": "The learned potential PET-OMat-S 1.0 cooled 4 melts of about 100 atoms (starting temperature 2600 to 2800 K) at 73 to 78 K/ps, with its pressure corrected to DFT's, to 45% of their starting temperature, and then to 300 K in a few ps. VASP, in r²SCAN at one k-point, with collinear spin from a ferromagnetic start, then relaxed each glass's atoms and volume at 0 K. So fast a quench leaves more disorder than a real glass has, and the composition may really crystallise or unmix.", "cell": "Number 2 of 4. One cell's values scatter about the glass's.", "atoms_in_the_cell": {"B": 15, "Co": 57, "Fe": 28}, "structure": {"method": "A learned potential's quench, relaxed in r²SCAN by VASP.", "cubic_cell_side_angstrom": 10.125, "positions_angstrom": {"B": [[5.19, 9.02, 0.58], [1.43, 4.66, 5.58], [0.57, 9.57, 4.07], [7.64, 6.58, 4.59], [8.07, 3.05, 1.72], [8.72, 9.11, 6.83], [5.19, 4.95, 5.93], [8.67, 6.88, 0.43], [5.36, 8.69, 4.22], [8.35, 4.18, 6.37], [1.53, 7.5, 1.47], [2.7, 9.23, 7.36], [3.65, 6.57, 8.98], [1.93, 0.62, 4.03], [9.0, 0.71, 7.4]], "Co": [[6.53, 1.95, 0.82], [3.16, 8.08, 0.35], [6.65, 6.25, 1.4], [5.02, 1.87, 2.84], [8.19, 9.6, 3.39], [8.89, 0.46, 5.36], [8.51, 4.65, 3.08], [7.0, 10.11, 7.32], [3.62, 4.25, 9.15], [9.43, 2.64, 7.17], [5.34, 1.49, 6.78], [0.87, 1.03, 0.83], [9.47, 5.76, 4.96], [4.44, 5.48, 0.86], [8.4, 4.79, 0.74], [6.53, 10.04, 9.67], [7.62, 2.14, 3.51], [6.27, 3.96, 2.29], [6.13, 0.58, 4.67], [2.56, 1.8, 2.38], [8.84, 6.95, 2.61], [7.08, 4.66, 4.95], [4.58, 9.39, 6.04], [2.09, 9.84, 9.37], [0.05, 4.9, 7.01], [7.42, 2.24, 5.93], [2.43, 5.36, 7.49], [7.44, 1.92, 8.54], [7.6, 8.48, 1.0], [0.87, 3.9, 9.19], [2.85, 6.22, 2.35], [4.66, 8.03, 2.21], [1.9, 7.62, 8.23], [8.29, 8.23, 8.7], [2.65, 2.14, 9.68], [1.72, 3.13, 6.89], [6.79, 7.74, 3.27], [4.0, 3.48, 6.89], [8.51, 0.93, 1.54], [5.64, 6.84, 5.45], [9.88, 9.06, 1.91], [0.94, 1.2, 5.76], [5.35, 7.37, 9.78], [0.02, 3.25, 2.08], [0.52, 9.5, 7.45], [3.03, 1.07, 7.36], [1.01, 7.53, 3.48], [6.27, 4.04, 9.79], [2.14, 9.16, 5.4], [3.39, 5.23, 5.02], [5.14, 5.7, 7.87], [9.85, 6.07, 9.15], [4.4, 3.03, 0.94], [6.08, 7.95, 7.65], [2.02, 6.02, 10.01], [7.19, 6.18, 9.17], [3.52, 1.59, 5.08]], "Fe": [[2.1, 3.94, 1.18], [9.06, 0.14, 9.5], [5.36, 3.14, 4.78], [0.06, 1.22, 3.23], [4.0, 0.5, 0.89], [7.71, 6.21, 6.82], [2.07, 9.39, 2.23], [3.95, 10.01, 3.56], [5.29, 5.79, 3.38], [1.79, 2.93, 4.34], [9.35, 8.12, 4.95], [6.35, 3.77, 7.33], [9.51, 3.22, 4.8], [1.52, 6.78, 5.68], [3.72, 7.33, 6.81], [9.16, 2.59, 10.04], [0.41, 8.22, 9.98], [4.99, 1.98, 8.98], [4.46, 9.53, 8.59], [0.31, 5.78, 1.41], [8.41, 4.3, 8.5], [1.13, 5.07, 3.55], [9.87, 7.27, 7.19], [7.1, 8.65, 5.5], [6.18, 10.04, 2.21], [3.71, 3.94, 3.03], [3.47, 7.57, 4.24], [0.79, 1.49, 8.41]]}}, "density": {"method": "The volume that VASP's r²SCAN gave after the learned potential's quench.", "known_error": "Against 31 measured amorphous metals it was 3% high on average, and its root-mean-square error in a change was 9%.", "g_per_cm3": 8.14}}